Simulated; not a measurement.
{"formula": "BaTiO3", "space_group": "P4mm", "property": "a dopant's or impurity's charge states, levels and formation energy", "of": {"defect": "Ce on Ba's site"}, "series": ["Guests on Ba's site in BaTiO3 (P4mm)", "Ce on Ba's site in different crystals"], "results": {"r²SCAN": {"method": {"name": "r²SCAN supercell at one k-point, searched from several starting structures in PBEsol, corrected for its size, and set against HSE06's band edges, with the energies of the states that are stable or nearly so from a larger supercell of 130 atoms", "program": "VASP 6.6.1 for the supercells and the alignment of the band edges, and our DFT code for the host's permittivities, gap in HSE06 and competing phases, with our own scripts for the search, the relaxations and the size correction", "known_error": "Levels of a 4f shell weren't checked against measurement. In r²SCAN, Eu's lay 1.1 and 2.9 eV nearer the valence band, in two crystals, than an empirical model of spectra puts them. Formation energies were checked only for 8 interstitial 3d metals in Si, and were 0.43 eV (16%) from measured ones on average, and mostly too low.", "formation_energies": "They are VASP's, all raised by 0.08 eV, which is our DFT code's difference from it on single points at a charge of +2, each with its own elements. That is because VASP's PAW files here are lighter."}, "values": {"host_band_gap_in_HSE06_eV": 3.31, "stable_charges": [2, 1, 0], "further_charges_may_be_stable": true, "transition_levels": [{"charges": "+2/+1", "above_valence_band_eV": 1.91, "below_conduction_band_eV": 1.4}, {"charges": "+1/0", "above_valence_band_eV": null, "below_conduction_band_eV": null}], "formation_energy_with_fermi_level_at_valence_band_top_eV": {"+2": -5.23, "+1": -3.31, "0": null}, "formation_energy_with_fermi_level_in_mid_gap_eV": -1.92, "growth_for_these_energies": {"favours_the_defect": "most", "chemical_potentials_from_elements_at_0_K_eV": {"Ce": -3.38, "Ba": -2.64}, "in_equilibrium_with": ["solid Ba₂CeTi₃O₉ (structure by analogy)"]}, "unpaired_electrons": {"+2": 0, "+1": 1}}, "bader_charges": {"method": "Bader's partition of r²SCAN's density in our DFT code, on VASP's structures and spins, in units of e. They are usually much smaller than formal charges.", "by_the_cell's_charge": {"+2": {"guest": 2.39, "atom_that_it_replaces": 1.57, "nearest_neighbours": [{"element": "O", "count": 5, "mean_charge": -1.25, "in_the_perfect_crystal": -1.29}]}, "+1": {"guest": 2.19, "atom_that_it_replaces": 1.57, "nearest_neighbours": [{"element": "O", "count": 11, "mean_charge": -1.28, "in_the_perfect_crystal": -1.29}]}}}, "second_code": {"method": "Our DFT code repeated the stable states in r²SCAN as single points on VASP's structures and spins, with its own PAW files and its own energies of the elements. It then searched each for a lower electronic state, with the spin free and the atoms held. The structures, the band edges, any change in a larger supercell and any hydrogen-like estimate are taken from the first calculation, so those aren't checked.", "levels_above_valence_band": {"(+2/+1)": {"VASP_eV": 1.91, "dft_eV": 1.98, "difference_as_percent_of_the_gap": 2.1}}, "formation_energy_from_the_elements_in_mid_gap": {"VASP_eV": -2.74, "dft_eV": -2.65, "difference_as_percent": 3.1}, "search_by_charge": {"+2": "It found no state more than 0.05 eV lower.", "+1": "It found no state more than 0.05 eV lower."}}, "g0w0": {"method": "Our DFT code ran G₀W₀ from r²SCAN, without spin–orbit coupling, on the host's own cell, with a k-mesh of 4×4×4, and on the defect's closed shells, with the supercell's 60 sites and one k-point. A closed shell's quasiparticle gives the level with the atoms held, and our own code corrects that for the cell's size, taking its charge as a point. VASP's energy of the relaxation that follows is added where an electron leaves, and subtracted where one arrives. A level that takes several electrons at once is the mean of its steps. These levels weren't converged in the cell's size or checked against measurements, and a d or f level can depend strongly on the functional from which G₀W₀ starts.", "host's_gap_eV": 3.32, "levels": {"(+2/+1)": {"r²SCAN's_level_as_percent_of_HSE06's_gap": 58, "doubt": "Our DFT code warned of this quasiparticle, or it mixes several of r²SCAN's orbitals.", "G₀W₀'s_level_above_its_valence_band_eV": 1.53, "as_percent_of_its_gap": 46, "steps": [{"from_charge": 2, "to_charge": 1, "G₀W₀'s_level_with_the_atoms_held_eV": 2.3, "r²SCAN's_relaxation_energy_eV": 0.81, "change_in_a_larger_supercell_eV": 0.04}]}}}}, "HSE06": {"method": {"name": "HSE06 supercell at one k-point, with the atoms relaxed from where r²SCAN left them after a search in PBEsol, and also from where the other hybrid did, and corrected for its size, with r²SCAN's changes of energy in a larger supercell of 130 atoms", "program": "Our DFT code, after the semilocal runs in VASP 6.6.1, with our own scripts for the search, the relaxations and the size correction", "known_error": "Levels of a 4f shell weren't checked against measurement. In r²SCAN, Eu's lay 1.1 and 2.9 eV nearer the valence band, in two crystals, than an empirical model of spectra puts them."}, "values": {"host_band_gap_eV": 3.35, "stable_charges": [2, 1, 0], "further_charges_may_be_stable": true, "transition_levels": [{"charges": "+2/+1", "above_valence_band_eV": 1.56, "below_conduction_band_eV": 1.78}, {"charges": "+1/0", "above_valence_band_eV": null, "below_conduction_band_eV": null}], "capture_of_a_carrier": {"charge_before": 2, "captures": "electron", "zero_phonon_line_eV": 1.78, "relaxation_energy_eV": 1.38, "mean_phonon_energy_meV": 63, "huang_rhys_factor": 21.9, "classical_barrier_to_nonradiative_capture_eV": 0.03, "emission_peak_if_radiative_eV": null, "emission_width_at_300_K_eV": null}}}, "DD-RSH-CAM": {"method": {"name": "DD-RSH-CAM supercell at one k-point, with the atoms relaxed from where r²SCAN left them after a search in PBEsol, and corrected for its size, with r²SCAN's changes of energy in a larger supercell of 130 atoms", "program": "Our DFT code, after the semilocal runs in VASP 6.6.1, with our own scripts for the search, the relaxations and the size correction", "known_error": "Levels of a 4f shell weren't checked against measurement. In r²SCAN, Eu's lay 1.1 and 2.9 eV nearer the valence band, in two crystals, than an empirical model of spectra puts them."}, "values": {"host_band_gap_eV": 4.31, "stable_charges": [2, 1, 0], "further_charges_may_be_stable": true, "transition_levels": [{"charges": "+2/+1", "above_valence_band_eV": 2.06, "below_conduction_band_eV": 2.26}, {"charges": "+1/0", "above_valence_band_eV": 3.69, "below_conduction_band_eV": 0.63}], "capture_of_a_carrier": {"charge_before": 2, "captures": "electron", "zero_phonon_line_eV": 2.26, "relaxation_energy_eV": 1.55, "mean_phonon_energy_meV": 66, "huang_rhys_factor": 23.5, "classical_barrier_to_nonradiative_capture_eV": 0.08, "emission_peak_if_radiative_eV": null, "emission_width_at_300_K_eV": null}}}}, "formation_energy_from_the_elements_in_mid_gap": {"about": "The guest comes from its element at 0 K, and any atom that it replaces returns to its own, so no compound limits their chemical potentials. The Fermi level is in the middle of HSE06's gap, and each method has its own lowest charge there. The elements have r²SCAN's structures and magnetic orders in each method, but for weak moments and moves worth under 0.05 eV, and any change that r²SCAN found in a larger supercell is added in each. Unless it's noted otherwise, the r²SCAN and rev-vdW-DF2 values are VASP's, shifted by our DFT code's difference from it on single points in r²SCAN. The HSE06 value comes from the same code and supercells as its levels, with no dispersion forces. The rev-vdW-DF2 value comes from single points in VASP on r²SCAN's structures and spins, at each charge within 0.5 eV of the lowest in r²SCAN. HSE06's and rev-vdW-DF2's formation energies haven't been checked against measurements.", "r²SCAN": {"program": "VASP, shifted towards our DFT code", "charge": 2, "energy_eV": -2.65}, "HSE06": {"no_value": "It isn't settled in this method."}, "rev-vdW-DF2": {"program": "VASP, shifted towards our DFT code", "charge": 2, "energy_eV": -2.17}, "agreement": {"on_the_sign": "they agree", "spread_eV": 0.48, "spread_as_percent_of_the_mean_size": 20}}, "explaining_quantities": {"about": "These are for the first supercell, and the charges that came out stable, except those whose energy is only an estimate. Each functional relaxes from the last one's structure, and stops once it's predicted to gain under 8 meV more (16 in r²SCAN, after its first step), so distances may be a few hundredths of an Å off its own minimum, or still the last one's. One k-point can split bonds that should be equal, by as much as 6% for a soft centre in a narrow gap, and so a splitting of that size doesn't show a real distortion. A guest's move off its site may be false too. Orbitals are Kohn–Sham ones at the supercell's one k-point, which misses the band edges, and count from that functional's own valence-band top with no correction for the cell's charge, so they aren't transition levels. The nearest atoms needn't all be bonded.", "host_band_edges_on_r²SCAN's_structure_with_the_mean_potentials_aligned": {"r²SCAN": {"valence_band_top_eV": 0.0, "conduction_band_bottom_eV": 2.18}, "HSE06": {"valence_band_top_eV": -0.72, "conduction_band_bottom_eV": 2.58}}, "r²SCAN": {"moments_and_shares": "within VASP's atomic spheres", "nearest_atoms_of_the_replaced_atom_Å": {"O": [2.8, 2.8, 2.81, 2.81, 2.81, 2.81, 2.81, 2.81, 2.91, 2.91, 2.92, 2.92]}, "by_charge": {"+2": {"nearest_atoms_Å": {"O": [2.26, 2.28, 2.29, 2.3, 2.71, 2.76, 2.76, 2.8, 3.29, 3.3, 3.31], "Ti": [3.3]}, "guest_off_its_site_Å": 0.5, "largest_move_of_a_host_atom_Å": 0.21, "the_cell's_moment_μB": 0, "highest_filled_orbital": {"eV": -0.33, "percent_on_the_guest": 1}, "lowest_empty_orbital": {"eV": 1.09, "percent_on_the_guest": 95}}, "+1": {"nearest_atoms_Å": {"O": [2.51, 2.53, 2.53, 2.54, 2.69, 2.71, 2.74, 2.75, 3.04, 3.04, 3.05, 3.07]}, "guest_off_its_site_Å": 0.22, "largest_move_of_a_host_atom_Å": 0.13, "the_cell's_moment_μB": 1, "moment_on_the_guest_μB": 0.94, "highest_filled_orbital": {"eV": 2.02, "percent_on_the_guest": 96}, "lowest_empty_orbital": {"eV": 2.55, "percent_on_the_guest": 1}}}}, "HSE06": {"moments_and_shares": "Hirshfeld's and Voronoi's, in our DFT code", "nearest_atoms_of_the_replaced_atom_Å": {"O": [2.78, 2.79, 2.79, 2.79, 2.81, 2.81, 2.82, 2.82, 2.93, 2.93, 2.93, 2.94]}, "by_charge": {"+2": {"nearest_atoms_Å": {"O": [2.18, 2.2, 2.22, 2.22, 2.75, 2.79, 2.81, 2.85], "Ti": [3.27, 3.29, 3.3, 3.3]}, "guest_off_its_site_Å": 0.59, "largest_move_of_a_host_atom_Å": 0.21, "the_cell's_moment_μB": 0, "highest_filled_orbital": {"eV": -0.36, "percent_on_the_guest": 0}, "lowest_empty_orbital": {"eV": 2.81, "percent_on_the_guest": 92}}, "+1": {"nearest_atoms_Å": {"O": [2.48, 2.5, 2.51, 2.52, 2.72, 2.74, 2.76, 2.77, 3.09, 3.1, 3.11, 3.12]}, "guest_off_its_site_Å": 0.25, "largest_move_of_a_host_atom_Å": 0.13, "the_cell's_moment_μB": 1, "moment_on_the_guest_μB": 0.99, "highest_filled_orbital": {"eV": 0.93, "percent_on_the_guest": 95}, "lowest_empty_orbital": {"eV": 3.76, "percent_on_the_guest": 0}}}}, "DD-RSH-CAM": {"moments_and_shares": "Hirshfeld's and Voronoi's, in our DFT code", "nearest_atoms_of_the_replaced_atom_Å": {"O": [2.78, 2.79, 2.79, 2.79, 2.81, 2.81, 2.82, 2.82, 2.93, 2.93, 2.93, 2.94]}, "by_charge": {"+2": {"nearest_atoms_Å": {"O": [2.18, 2.19, 2.21, 2.21, 2.74, 2.79, 2.8, 2.84], "Ti": [3.27, 3.29, 3.29, 3.3]}, "guest_off_its_site_Å": 0.6, "largest_move_of_a_host_atom_Å": 0.22, "the_cell's_moment_μB": 0, "highest_filled_orbital": {"eV": -0.36, "percent_on_the_guest": 0}, "lowest_empty_orbital": {"eV": 4.64, "percent_on_the_guest": 50}}, "+1": {"nearest_atoms_Å": {"O": [2.46, 2.47, 2.48, 2.5, 2.71, 2.74, 2.75, 2.78, 3.11, 3.11, 3.12, 3.14]}, "guest_off_its_site_Å": 0.27, "largest_move_of_a_host_atom_Å": 0.15, "the_cell's_moment_μB": 1, "moment_on_the_guest_μB": 0.99, "highest_filled_orbital": {"eV": -0.02, "percent_on_the_guest": 89}, "lowest_empty_orbital": {"eV": 4.76, "percent_on_the_guest": 0}}, "0": {"nearest_atoms_Å": {"O": [2.45, 2.47, 2.48, 2.49, 2.63, 2.75, 2.78, 2.81, 3.11, 3.12, 3.17, 3.17]}, "guest_off_its_site_Å": 0.28, "largest_move_of_a_host_atom_Å": 0.17, "the_cell's_moment_μB": 0, "moment_on_the_guest_μB": 0.99, "highest_filled_orbital": {"eV": 1.9, "percent_on_the_guest": 0}, "lowest_empty_orbital": {"eV": 4.93, "percent_on_the_guest": 0}}}}}, "structure": {"host": {"relaxed_in": "r²SCAN", "relaxed_by": "our DFT code", "cell": {"a": 3.972, "c": 4.113}, "sites": [["Ba", "1a", 0, 0, 0], ["Ti", "1b", 0.5, 0.5, 0.4818], ["O", "1b", 0.5, 0.5, 0.0394], ["O", "2c", 0.5, 0, 0.5223]], "starting_structure": "a measured one from the Crystallography Open Database"}, "defect_in_r²SCAN": {"supercell_vectors_Å": [[-3.972, -7.944, -4.113], [3.972, -7.944, 4.113], [-7.944, 3.972, 4.113]], "the_16_nearest_atoms_from_the_guest_by_charge_Å": {"+2": [["O", -1.82, 0.02, -1.34], ["O", 0.02, -1.83, -1.35], ["O", 1.87, 0.01, -1.33], ["O", 0.03, 1.87, -1.34], ["O", -1.86, -1.87, 0.62], ["O", -1.88, 1.92, 0.63], ["O", 1.92, -1.88, 0.63], ["O", 1.93, 1.93, 0.64], ["O", -1.95, 0.03, 2.65], ["O", 0.04, -1.96, 2.65], ["Ti", -2.02, -2.03, -1.63], ["O", 0.03, 2.0, 2.64], ["Ti", -2.03, 2.06, -1.62], ["O", 2.01, 0.02, 2.64], ["Ti", 2.05, 2.06, -1.62], ["Ti", 2.08, -2.02, -1.63]], "+1": [["O", -1.88, 0.01, -1.67], ["O", 0.02, -1.9, -1.67], ["O", 0.03, 1.91, -1.66], ["O", 1.92, 0.0, -1.66], ["O", -1.88, -1.89, 0.36], ["O", -1.89, 1.92, 0.36], ["O", 1.93, -1.91, 0.36], ["O", 1.93, 1.92, 0.36], ["O", -1.93, 0.02, 2.35], ["O", 0.03, -1.95, 2.34], ["O", 0.03, 1.96, 2.33], ["O", 1.98, 0.01, 2.34], ["Ti", -1.98, -2.0, -1.9], ["Ti", 2.0, 2.01, -1.89], ["Ti", -2.0, 2.01, -1.9], ["Ti", 2.02, -2.0, -1.9]]}}}, "notes": {"on all the methods": ["By its imaginary polar vibration the perfect crystal would distort at 0 K, and these numbers are for the undistorted form.", "Charges from +2 to 0 were calculated, in a supercell of 60 atoms whose images lie 9.8 Å apart. There, at one mean-value k-point, away from Γ, VASP relaxed 31 defect structures with PBEsol, and then, with r²SCAN, the best at each charge that the defect held. A relaxation stops, often at its first step in the second functional, once it is predicted to gain under 4 meV more in the first or 8 meV in the second (16 after its first step), and that gain is counted. One that runs out of steps may have up to 50 meV left. The size correction (after Kumagai and Oba) uses a static permittivity taken as 21 to over 200 by axis. In our DFT code's perturbation theory with r²SCAN a polar vibration is imaginary, at 130i cm⁻¹, so the crystal has no static permittivity of its own, and that vibration is taken as real and very soft. Of the structures in PBEsol, 16 began from random distortions, at charges of +2 and +1. Where PBEsol left other forms near the best there, the lowest few were relaxed in r²SCAN too. That stage found no clearly lower state that is counted.", "Only the nearest neighbours are listed, so longer bonds may be left out.", "Every value leaves out spin–orbit coupling, which in r²SCAN hardly changes the host's gap.", "The host was relaxed with its symmetry kept. On a coarser k-mesh that both codes took, VASP's gap with the supercell's PAW files differs from our DFT code's in HSE06 by −0.095 eV (−2.9%), and in DD-RSH-CAM by −0.104 eV (−2.4%). The conduction-band bottom is set by our DFT code's gap, so depths below it from VASP's cells would change by as much against VASP's own.", "DD-RSH-CAM's share of exact exchange comes from the electronic permittivity in r²SCAN, and wasn't made self-consistent. Fitted to the screening in the random-phase approximation on r²SCAN's bands, its inverse range is 1.45 Å⁻¹.", "The search can still miss a lower structure. In 91 settled defects of a random sample, twelve further random starting structures at each charge that they held lowered the least energy at some Fermi level by over 0.1 eV in 11, in r²SCAN's first supercell. The median of those falls was 0.4 eV (17% of the gap), and the largest 1.9 eV. Counting unstable charges too, 27 of 424 states fell by over 0.1 eV. This record's values include no such further random structures.", "To scale any error here, 0.1 eV is 3% of this crystal's gap in HSE06. The tests and other runs of ours that the methods' notes cite mostly used earlier builds of the programs."], "on r²SCAN": ["Aligned by the mean electrostatic potential, HSE06's valence-band top lies 0.73 eV below r²SCAN's, and its conduction-band bottom 0.40 eV above r²SCAN's, whose gap is 2.18 eV with the supercell's settings. Unless it is said below, a deep level stays put while those edges move, so its depth changes by that edge's shift.", "With r²SCAN, VASP also relaxed the states that are stable or nearly so in a larger supercell, of 130 atoms whose images lie 12.6 Å apart, and corrected them likewise. That changed their energies by −0.04 eV at +2 and 0.00 eV at +1. The results include those changes, while the structures and the relaxation that follows a capture are the first cell's. Any other charge takes the change of the nearest one that was repeated. Counting from the valence-band top, the first cell alone gave (+2/+1) at 1.87 eV; (+1/0) not settled.", "The level (+1/0) isn't given: a further electron may well be held like the one before it, but this method can't show how deeply. It isn't known whether the defect can turn negative.", "At a charge of +2, it has 8 O at 2.26 to 2.80 Å, where Ba had 12 O at 2.79 to 2.93 Å (of which 4 O are now 3.29 to 3.32 Å away), and lies 0.5 Å off the site. At a charge of +1, with one unpaired electron and 96% of the atoms' spin on one Ce, it has 12 O at 2.51 to 3.07 Å, where Ba had 12 O at 2.79 to 2.93 Å.", "Of that relaxation, 0.31 eV is the correction for the cell's size, mostly for the ions' polarisation beyond it. The motion and its forces are only those within the cell. By the forces that set off that motion, the phonons' mean energy is 45 meV, and so the Huang–Rhys factor is 16. That makes the band 0.43 eV wide at half its height in the cold, and 0.51 eV at 300 K. The two states' parabolas cross 0.47 eV up, which is the classical barrier to capture without light. Any error in HSE06's gap passes into these energies. Stiff modes rule the phonons' mean energy, so the Huang–Rhys factor is a lower bound. This isn't the light of a transition within Ce's own d or f shells, which wasn't calculated. The hole is taken from its band's edge, though by this method it first traps itself in this crystal, by perhaps 0.20 eV, which would lower the zero-phonon line by as much. In our tests of an earlier version of this method in GaN, emission peaks were 0.15 to 0.9 eV too low, or 4 to 26% of its gap.", "Where Ce has a partly filled d or f shell, its levels are less sure, since r²SCAN misplaces such a shell. At a charge of 0 a state with two unpaired electrons lay lowest in PBEsol, but had some of its charge in a band. So the one that was kept, with no unpaired electrons, may be an excited state, and that charge more stable than it seems. Spin–orbit coupling is left out, though it is strong in the f shell of Ce.", "These further numbers aren't settled. By r²SCAN's own states, at +2, +1 and 0, (+1/0) lies 1.36 eV inside the conduction band. A carrier in a wide orbital is counted from its band edge there, and moves with it from r²SCAN to HSE06. The energy of so spread an electron depends on the cell. At its one k-point, the perfect crystal's lowest empty level lies 0.33 eV above the conduction-band bottom.", "These numbers aren't settled, and are only for information. With the Fermi level at the valence-band top, the formation energy came out at −0.01 eV or less at a charge of 0. A bound isn't a run's energy, but that of the next charge with a weakly bound carrier added.", "O₂ is taken as no richer than at 1000 K and 1 bar, and all else is at 0 K. When neutral it costs about nothing, so it mixes freely with the host.", "In such a compound of Ti, HSE06's gap may be too wide as well as too narrow, and the levels' depths err with it. The edges' error also passes into the formation energies of charged states, and of those with a shallow or localised carrier.", "The chemical potentials rest on energies at 0 K in r²SCAN, by our DFT code, of the elements, the host and any competing phases, each relaxed within its symmetry and searched for lower magnetic states in small cells. Those phases were picked from lists of known and predicted crystals by earlier calculations and learned potentials' estimates, so one may have been missed. Unmeasured cells that seem to be only the host with a little of the guest weren't counted.", "The formation energy depends only on the difference between the two chemical potentials, and other pairs may give the same.", "The potentials depend on a compound of which our lists have no measured structure. If it isn't really so stable, the defect would usually cost less."], "on HSE06": ["Our DFT code then relaxed the perfect cell and five of the defect's structures in HSE06, on the same lattice. The perfect cell's atoms moved by up to 0.03 Å, which gained 0.16 eV, and the defect's structures were given the same moves beforehand. The valence-band top and the gap of 3.35 eV are HSE06's by our DFT code for the crystal's own cell, whose atoms were relaxed likewise, but on a k-mesh and with its symmetry kept. That widened the gap by 0.04 eV.", "At each structure's end our DFT code searched for a lower electronic state, with the net spin free. The atoms were held in that search, so it can miss a state that is lower only once they have moved. For the states that count it found none more than 0.03 eV lower.", "At a charge of 0 the defect was also relaxed from the structure and spin that it has in DD-RSH-CAM, which gave no clearly lower state that it holds tightly.", "With r²SCAN, VASP also relaxed the states that are stable or nearly so in a larger supercell, of 130 atoms whose images lie 12.6 Å apart, and corrected them likewise. That changed their energies by −0.04 eV at +2 and 0.00 eV at +1. HSE06 wasn't run in that cell, and its energies at those charges are given the same changes. Any other charge takes the change of the nearest one that was repeated.", "As the Fermi level rises through the gap, the defect's charge goes from +2 to +1, then 0. (+2/+1) lies 1.56 eV above the valence-band top and 1.78 eV below the conduction-band bottom. (+1/0) isn't settled: at a charge of 0, a further electron may well be held like the one before it, but this method can't show by how much. It isn't known whether the defect can turn negative.", "At a charge of +2, it has 8 O at 2.18 to 2.85 Å, where Ba had 12 O at 2.78 to 2.94 Å (of which 4 O are now 3.39 to 3.42 Å away), and lies 0.6 Å off the site. At a charge of +1, with one unpaired electron and 99% of the atoms' spin on one Ce, it has 12 O at 2.48 to 3.12 Å, where Ba had 12 O at 2.78 to 2.94 Å.", "The defect's own relaxation in HSE06 gained 0.10 eV at +2, 0.03 eV at +1 and 0.22 eV at 0.", "At a charge of +2 the defect can capture an electron from the conduction-band bottom, which frees 1.78 eV. The atoms then move, by 4.3 amu^½ Å in mass-weighted distance, and give 1.38 eV to phonons, so the emission peaks at 0.41 eV. Of that relaxation, 0.42 eV is the correction for the cell's size, mostly for the ions' polarisation beyond it. The motion and its forces are only those within the cell. By the forces that set off that motion, the phonons' mean energy is 63 meV, and so the Huang–Rhys factor is 22. That makes the band 0.69 eV wide at half its height in the cold, and 0.76 eV at 300 K. The two states' parabolas cross 0.03 eV up, which is the classical barrier to capture without light. Any error in HSE06's gap passes into these energies. Stiff modes rule the phonons' mean energy, so the Huang–Rhys factor is a lower bound. This isn't the light of a transition within Ce's own d or f shells, which wasn't calculated. By these energies so much of what the capture frees goes to phonons that it would hardly give light, so its peak and width are only for information. This hybrid's light, as it's calculated here, wasn't checked against measurement.", "Where Ce has a partly filled d or f shell, its levels are less sure, since its starting structures and spins come from semilocal functionals, and a hybrid too can misplace such a shell. Spin–orbit coupling is left out, though it is strong in the f shell of Ce.", "These further numbers aren't settled. By HSE06's own states, at +2, +1 and 0, (+1/0) lies 0.01 eV inside the conduction band.", "In such a compound of Ti, HSE06's gap may be too wide as well as too narrow, and the levels' depths err with it."], "on DD-RSH-CAM": ["Our DFT code then relaxed the perfect cell and four of the defect's structures in DD-RSH-CAM, on the same lattice. The perfect cell's atoms moved by up to 0.04 Å, which gained 0.24 eV, and the defect's structures were given the same moves beforehand. The valence-band top and the gap of 4.31 eV are DD-RSH-CAM's by our DFT code for the crystal's own cell, whose atoms were relaxed likewise, but on a k-mesh and with its symmetry kept. That widened the gap by 0.05 eV. DD-RSH-CAM's share of exact exchange falls from 100% at short range to 18% at long range, which is the inverse of the crystal's electronic permittivity, and is half way between at 0.3 Å. Where a band edge is made of d levels whose shell isn't full, DD-RSH-CAM's gap can be far too wide: by 1 to 3 eV in the monoxides from MnO to NiO (Liu et al., 2020, J. Phys.: Condens. Matter 32, 015502). In our tests it is 0.7 eV too wide in TiO₂, whose shell is empty, and in LiCoO₂, whose cobalt has no moment, it is 6.5 eV where HSE06 gives 4.2.", "At each structure's end our DFT code searched for a lower electronic state, with the net spin free. The atoms were held in that search, so it can miss a state that is lower only once they have moved. At a charge of 0 the state that counts is that search's, with opposed moments and no net spin, and lies 2.87 eV below the state with no net spin from which the search began, which is part of its gain on relaxing.", "With r²SCAN, VASP also relaxed the states that are stable or nearly so in a larger supercell, of 130 atoms whose images lie 12.6 Å apart, and corrected them likewise. That changed their energies by −0.04 eV at +2 and 0.00 eV at +1. DD-RSH-CAM wasn't run in that cell, and its energies at those charges are given the same changes. Any other charge takes the change of the nearest one that was repeated.", "As the Fermi level rises through the gap, the defect's charge goes from +2 to +1, then 0. (+2/+1) lies 2.06 eV above the valence-band top and 2.26 eV below the conduction-band bottom. (+1/0) lies 3.69 eV above the valence-band top and 0.63 eV below the conduction-band bottom. No negative state was found to be stable in the gap.", "That puts (+2/+1) 1.40 eV below HSE06's conduction-band bottom.", "At a charge of +2, it has 8 O at 2.18 to 2.84 Å, where Ba had 12 O at 2.77 to 2.95 Å (of which 4 O are now 3.41 to 3.43 Å away), and lies 0.6 Å off the site. At a charge of +1, with one unpaired electron and 99% of the atoms' spin on one Ce, it has 12 O at 2.46 to 3.14 Å, where Ba had 12 O at 2.77 to 2.95 Å, and lies 0.3 Å off the site. At a charge of 0, it has 10 O at 2.45 to 3.12 Å, where Ba had 12 O at 2.77 to 2.95 Å (of which 2 O are now 3.17 Å away), and lies 0.3 Å off the site.", "The defect's own relaxation in DD-RSH-CAM gained 0.14 eV at +2, 0.03 eV at +1 and 2.94 eV at 0.", "At a charge of +2 the defect can capture an electron from the conduction-band bottom, which frees 2.26 eV. The atoms then move, by 4.1 amu^½ Å in mass-weighted distance, and give 1.55 eV to phonons, so the emission peaks at 0.71 eV. Of that relaxation, 0.47 eV is the correction for the cell's size, mostly for the ions' polarisation beyond it. The motion and its forces are only those within the cell. By the forces that set off that motion, the phonons' mean energy is 66 meV, and so the Huang–Rhys factor is 24. That makes the band 0.75 eV wide at half its height in the cold, and 0.81 eV at 300 K. The two states' parabolas cross 0.08 eV up, which is the classical barrier to capture without light. Any error in DD-RSH-CAM's gap passes into these energies. Stiff modes rule the phonons' mean energy, so the Huang–Rhys factor is a lower bound. This isn't the light of a transition within Ce's own d or f shells, which wasn't calculated. By these energies so much of what the capture frees goes to phonons that it would hardly give light, so its peak and width are only for information. This hybrid's light, as it's calculated here, wasn't checked against measurement.", "Where Ce has a partly filled d or f shell, its levels are less sure, since its starting structures and spins come from semilocal functionals, and a hybrid too can misplace such a shell. Spin–orbit coupling is left out, though it is strong in the f shell of Ce. No run was made at a negative charge, since the search stops where PBEsol shows no level of the defect's own for more electrons, so such a state isn't ruled out."]}, "run_times": ["HSE06 single point, with a search for lower states, in our DFT code, 2 runs (60 atoms): 219 to 837 s each on 8 vCPUs (AMD EPYC).", "HSE06 relaxation, with a search for lower states, in our DFT code, 6 runs (60 atoms): 163 to 5,239 s each on 8 vCPUs (AMD EPYC, Intel Xeon).", "HSE06 band edges of the host in our DFT code (5 atoms): 8 s on 16 vCPUs (AMD EPYC).", "HSE06 relaxation of the host's own cell in our DFT code (5 atoms): 14 s on 8 vCPUs (AMD EPYC).", "HSE06 band edges of the host in our DFT code (5 atoms): 40 s on 8 vCPUs (Intel Xeon).", "DD-RSH-CAM single point, with a search for lower states, in our DFT code, 2 runs (60 atoms): 339 to 2,482 s each on 8 vCPUs (AMD EPYC, Intel Xeon).", "DD-RSH-CAM relaxation, with a search for lower states, in our DFT code, 5 runs (60 atoms): 299 to 9,653 s each on 8 vCPUs (AMD EPYC, Intel Xeon).", "DD-RSH-CAM band edges of the host in our DFT code (5 atoms): 9 s on 16 vCPUs (AMD EPYC).", "DD-RSH-CAM relaxation of the host's own cell in our DFT code (5 atoms): 21 s on 8 vCPUs (AMD EPYC).", "DD-RSH-CAM band edges of the host in our DFT code (5 atoms): 21 s on 8 vCPUs (AMD EPYC).", "HSE06 single point of a reference in our DFT code, 2 runs (1 atoms): 19 to 25 s each on 8 vCPUs (AMD EPYC).", "r²SCAN single point, with a search for lower states, in our DFT code, 3 runs (60 atoms): 29 to 345 s each on 8 vCPUs (AMD EPYC, Intel Xeon).", "r²SCAN single point of a reference in our DFT code, 2 runs (1 atoms): 2 to 3 s each on 8 vCPUs (AMD EPYC).", "G₀W₀ of the host in our DFT code (5 atoms): 9 s on 16 vCPUs (AMD EPYC).", "G₀W₀ of a doped supercell in our DFT code (60 atoms): 36 s on 16 vCPUs (AMD EPYC)."]}